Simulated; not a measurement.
{"material": "amorphous Nb₀.₈Hf₀.₂O₂.₀₆N₀.₂₃ on GaN", "family": "amorphous insulators on GaN and silicon carbide", "design": {"channel": "GaN", "host": "Nb", "guest": "Hf", "share": 0.2, "nitrogen": 0.1}, "what": "one cell of amorphous Nb₀.₈Hf₀.₂O₂.₀₆N₀.₂₃", "formula": "Hf6Nb24N6O63", "method": "Quenched from the melt with the learned potential PET-MAD, which also gave the vibrations, and relaxed with its cell in r²SCAN (our DFT code). The gap with vibrations is from one snapshot, so its difference from the gap at rest is noisy. A gap is at Γ. It passes over one filled level for every 20 anions, and up to as many empty ones that are spread over fewer than ten atoms. The optical permittivity is from r²SCAN in VASP.", "check_against_measurements": {"summary": "Barriers for holes were compared with 18 photoemission values from three groups, mostly of simple oxides on GaN. A change of insulator within one group's values was 0.63 eV off, against 1.03 eV for predicting no change, but among the metal oxides alone it was hardly better than predicting no change. Barriers for electrons failed the same check (1.6 eV off, no better than no change), and oxynitrides, the interface's own dipole and the other properties are unchecked.", "properties": {"barrier for holes": {"bar": "missed, with an error in a change of 0.63 eV, where 0.5 was allowed and predicting no change gives 1.03", "least_change_taken_as_resolved": "0.65 eV"}}, "failed": {"barrier for electrons": "an error in a change of 1.63 eV, against a bar of 0.50 and 1.60 for predicting no change"}}, "known_limit": "Against 12 measured cases on GaN and SiC, ten of this method's conduction edges were within about 0.8 eV, as often high as low. MgO's was about 3 eV too low, and that of an oxide of Al and Ti 1.5 eV too high. So a change in the barrier for electrons between insulators was no better than predicting none.", "caveats": ["By our own rule, a cell is partly crystallised if its cations' strongest Bragg peak is over half a perfect crystal's. Glassy ones have 0.15 to 0.4 of it, and some lie between.", "The hybrid's gaps of these glasses can miss those of real films by about 2 eV either way. Silica's is 9.9 eV against a measured 8.9 (Afanas'ev and Stesmans, 2000), and MgO's barriers on GaN are 2.3 eV for holes and 0.1 for electrons, against a measured 1.2 and 2.8 (Supardan and colleagues, 2019)."], "quench_ps": 13.8, "partly_crystallised": false, "gap_ev": {"r2scan": 3.004, "hse06": 3.914, "dielectric_dependent_pbe0": 4.6, "dielectric_dependent_pbe0_with_vibrations": 4.491}, "cations": {"Hf": {"anions_around": 6.167, "median_bond_angstrom": 2.116}, "Nb": {"anions_around": 5.292, "median_bond_angstrom": 1.951}}, "largest_force_left_ev_angstrom": 0.056, "structure_from_learned_potential": {"lattice_angstrom": [[11.812, 0.0, 0.0], [0.0, 11.812, 0.0], [0.0, 0.0, 11.812]], "sites_fractional": [["O", 0.2488, 0.0601, 0.8277], ["Nb", 0.1255, 0.3341, 0.051], ["Nb", 0.2763, 0.5151, 0.1868], ["O", 0.5249, 0.3159, 0.2059], ["O", 0.6649, 0.9945, 0.8985], ["O", 0.5136, 0.7723, 0.4191], ["O", 0.5246, 0.6092, 0.7216], ["Hf", 0.4016, 0.2393, 0.0992], ["O", 0.5908, 0.8011, 0.6327], ["O", 0.1258, 0.0197, 0.1435], ["Nb", 0.3486, 0.1401, 0.3971], ["O", 0.3359, 0.1849, 0.2441], ["O", 0.9171, 0.5523, 0.4804], ["O", 0.5091, 0.4138, 0.9074], ["N", 0.9262, 0.3887, 0.7191], ["Nb", 0.9438, 0.5418, 0.7497], ["O", 0.834, 0.5775, 0.1067], ["O", 0.4451, 0.0215, 0.3777], ["Nb", 0.0132, 0.6556, 0.4055], ["O", 0.928, 0.0601, 0.3042], ["O", 0.9073, 0.0402, 0.8576], ["Nb", 0.8429, 0.899, 0.4157], ["O", 0.8537, 0.4014, 0.2754], ["O", 0.1864, 0.0962, 0.3847], ["Nb", 0.7925, 0.9077, 0.9016], ["O", 0.4015, 0.661, 0.9608], ["O", 0.2438, 0.2192, 0.0223], ["N", 0.5433, 0.1939, 0.9954], ["Nb", 0.7796, 0.3287, 0.6922], ["O", 0.8375, 0.6432, 0.6788], ["Nb", 0.7462, 0.7738, 0.6837], ["O", 0.1405, 0.4096, 0.9136], ["O", 0.7044, 0.7795, 0.8351], ["O", 0.6309, 0.7738, 0.2027], ["O", 0.627, 0.2657, 0.7523], ["O", 0.8176, 0.2033, 0.1271], ["O", 0.7922, 0.2417, 0.8957], ["Nb", 0.7564, 0.5211, 0.962], ["O", 0.4718, 0.867, 0.9728], ["O", 0.2391, 0.875, 0.0026], ["O", 0.9017, 0.5732, 0.8995], ["Nb", 0.9105, 0.0425, 0.6806], ["Hf", 0.7043, 0.3146, 0.2152], ["O", 0.9554, 0.3785, 0.0506], ["O", 0.4099, 0.8491, 0.1953], ["Nb", 0.479, 0.4174, 0.3379], ["Nb", 0.296, 0.5464, 0.4965], ["O", 0.6607, 0.6041, 0.5234], ["Nb", 0.8872, 0.157, 0.9845], ["O", 0.731, 0.4424, 0.8225], ["O", 0.2553, 0.4415, 0.5969], ["Nb", 0.5166, 0.688, 0.5511], ["O", 0.1623, 0.6278, 0.4473], ["O", 0.7803, 0.8009, 0.5133], ["Nb", 0.7788, 0.7408, 0.1747], ["O", 0.7744, 0.628, 0.3187], ["O", 0.0013, 0.6219, 0.2551], ["N", 0.8427, 0.8965, 0.7274], ["O", 0.0442, 0.1826, 0.9834], ["O", 0.3327, 0.5109, 0.8079], ["Nb", 0.7575, 0.5247, 0.4336], ["Nb", 0.212, 0.1334, 0.6937], ["O", 0.4441, 0.5208, 0.2255], ["Nb", 0.6231, 0.2989, 0.9053], ["N", 0.118, 0.4568, 0.1675], ["Hf", 0.7735, 0.0491, 0.2157], ["O", 0.6442, 0.4276, 0.3486], ["Nb", 0.9485, 0.4774, 0.174], ["Hf", 0.2167, 0.0482, 0.9989], ["O", 0.8972, 0.0047, 0.5265], ["Hf", 0.5406, 0.8919, 0.2981], ["Nb", 0.4813, 0.5673, 0.8628], ["Nb", 0.1987, 0.4491, 0.7641], ["N", 0.8478, 0.8575, 0.2481], ["O", 0.2691, 0.662, 0.1417], ["O", 0.8339, 0.0123, 0.0485], ["O", 0.2875, 0.4663, 0.3491], ["Nb", 0.3591, 0.7916, 0.0559], ["O", 0.8247, 0.1723, 0.668], ["O", 0.4245, 0.2843, 0.4183], ["Nb", 0.0785, 0.1023, 0.2665], ["O", 0.6287, 0.6048, 0.9532], ["N", 0.1008, 0.5668, 0.7294], ["O", 0.3096, 0.1264, 0.5697], ["O", 0.3143, 0.3982, 0.0844], ["Hf", 0.5384, 0.0148, 0.0127], ["O", 0.3548, 0.6768, 0.5726], ["O", 0.6989, 0.1771, 0.2975], ["O", 0.4624, 0.5266, 0.4679], ["O", 0.702, 0.3897, 0.045], ["O", 0.1902, 0.2807, 0.73], ["O", 0.7522, 0.3918, 0.5535], ["O", 0.3754, 0.0624, 0.0545], ["O", 0.6992, 0.9602, 0.3629], ["O", 0.0693, 0.0693, 0.6654], ["O", 0.0788, 0.2421, 0.2061], ["O", 0.8093, 0.7973, 0.0211], ["O", 0.9903, 0.8066, 0.4251], ["O", 0.6095, 0.9982, 0.1615]]}, "structure_after_r2scan": {"lattice_angstrom": [[11.753, -0.105, 0.214], [-0.105, 11.976, 0.131], [0.214, 0.131, 11.66]], "sites_fractional": [["O", 0.2512, 0.0572, 0.8292], ["Nb", 0.1274, 0.3333, 0.0586], ["Nb", 0.2714, 0.5154, 0.1918], ["O", 0.5226, 0.3197, 0.1999], ["O", 0.6685, 0.9918, 0.8971], ["O", 0.5173, 0.7687, 0.426], ["O", 0.5187, 0.5962, 0.727], ["Hf", 0.4031, 0.2435, 0.0902], ["O", 0.5919, 0.7869, 0.6418], ["O", 0.1225, 0.0223, 0.148], ["Nb", 0.349, 0.1355, 0.3935], ["O", 0.34, 0.1821, 0.2386], ["O", 0.9189, 0.5555, 0.4696], ["O", 0.4996, 0.4035, 0.9245], ["N", 0.9352, 0.3926, 0.719], ["Nb", 0.9464, 0.546, 0.7448], ["O", 0.8259, 0.578, 0.1038], ["O", 0.4434, 0.0174, 0.3749], ["Nb", 0.0164, 0.6609, 0.3932], ["O", 0.9213, 0.06, 0.3041], ["O", 0.9114, 0.0469, 0.8548], ["Nb", 0.8464, 0.9017, 0.4114], ["O", 0.8451, 0.4064, 0.281], ["O", 0.1851, 0.0931, 0.3871], ["Nb", 0.7988, 0.9106, 0.9021], ["O", 0.3925, 0.6566, 0.9629], ["O", 0.2434, 0.2175, 0.0209], ["N", 0.5526, 0.1889, 0.9955], ["Nb", 0.7891, 0.3285, 0.6924], ["O", 0.8438, 0.6498, 0.6743], ["Nb", 0.7503, 0.7745, 0.6869], ["O", 0.1341, 0.4065, 0.9177], ["O", 0.711, 0.779, 0.8425], ["O", 0.6419, 0.7808, 0.2023], ["O", 0.6293, 0.2735, 0.7495], ["O", 0.8136, 0.2075, 0.1244], ["O", 0.7953, 0.2478, 0.888], ["Nb", 0.7524, 0.5248, 0.9598], ["O", 0.4729, 0.8648, 0.9724], ["O", 0.241, 0.875, 0.0134], ["O", 0.9018, 0.5756, 0.8965], ["Nb", 0.9148, 0.0461, 0.6745], ["Hf", 0.6995, 0.3166, 0.215], ["O", 0.9521, 0.3853, 0.0564], ["O", 0.4132, 0.8432, 0.1984], ["Nb", 0.4713, 0.4171, 0.333], ["Nb", 0.2925, 0.5501, 0.4957], ["O", 0.6586, 0.5932, 0.5243], ["Nb", 0.8849, 0.1606, 0.9803], ["O", 0.7329, 0.4479, 0.8193], ["O", 0.2486, 0.4401, 0.5941], ["Nb", 0.5193, 0.6784, 0.5572], ["O", 0.1671, 0.6282, 0.4283], ["O", 0.7789, 0.8054, 0.5148], ["Nb", 0.7896, 0.7427, 0.1751], ["O", 0.7711, 0.6286, 0.3173], ["O", 0.9911, 0.6389, 0.2406], ["N", 0.8458, 0.9013, 0.7261], ["O", 0.0389, 0.1924, 0.9905], ["O", 0.3279, 0.4966, 0.8132], ["Nb", 0.7576, 0.5186, 0.4281], ["Nb", 0.2164, 0.134, 0.6956], ["O", 0.4413, 0.5169, 0.2124], ["Nb", 0.6243, 0.3015, 0.9052], ["N", 0.1116, 0.4614, 0.1759], ["Hf", 0.7664, 0.0563, 0.2172], ["O", 0.6368, 0.4271, 0.3485], ["Nb", 0.9442, 0.4834, 0.1735], ["Hf", 0.2225, 0.0458, 0.0022], ["O", 0.9059, 0.006, 0.522], ["Hf", 0.5408, 0.8879, 0.3013], ["Nb", 0.4729, 0.5573, 0.8718], ["Nb", 0.1925, 0.4453, 0.7632], ["N", 0.8601, 0.8547, 0.2503], ["O", 0.2662, 0.6635, 0.1555], ["O", 0.8294, 0.0173, 0.0492], ["O", 0.2885, 0.4589, 0.3507], ["Nb", 0.3586, 0.7884, 0.0601], ["O", 0.8311, 0.175, 0.663], ["O", 0.4207, 0.2818, 0.4127], ["Nb", 0.0759, 0.1021, 0.2718], ["O", 0.6195, 0.6, 0.9535], ["N", 0.1051, 0.5705, 0.7296], ["O", 0.3154, 0.1274, 0.5691], ["O", 0.2999, 0.394, 0.0887], ["Hf", 0.5403, 0.0115, 0.0135], ["O", 0.354, 0.6696, 0.579], ["O", 0.6877, 0.1789, 0.2988], ["O", 0.4573, 0.5283, 0.4614], ["O", 0.7018, 0.3899, 0.0426], ["O", 0.1901, 0.277, 0.7344], ["O", 0.7644, 0.3908, 0.5508], ["O", 0.3785, 0.0654, 0.0508], ["O", 0.6996, 0.9587, 0.3625], ["O", 0.0757, 0.0698, 0.6631], ["O", 0.0802, 0.2418, 0.2118], ["O", 0.8276, 0.8014, 0.019], ["O", 0.9925, 0.8055, 0.4272], ["O", 0.6078, 0.9986, 0.1632]]}, "run_times": ["r²SCAN and HSE06 on the channel's crystal in our DFT code (4 atoms): 11 s on 16 vCPUs (Intel Xeon).", "melt, quench and vibrations of the glass with PET-MAD, 6 runs (99 atoms): 2,273 to 2,550 s each on 4 vCPUs (AMD EPYC).", "r²SCAN relaxation of the glass in our DFT code, 6 runs (99 atoms): 196 to 606 s each on 16 vCPUs (AMD EPYC, Intel Xeon).", "levels of the glass in our DFT code, once with HSE06 and twice with dielectric-dependent PBE0, 6 runs (99 atoms): 346 to 867 s each on 16 vCPUs (AMD EPYC, Intel Xeon).", "melt and quench of the insulator on the channel with PET-MAD, 10 runs (275 atoms): 604 to 2,128 s each on 16 vCPUs (AMD EPYC, Intel Xeon).", "r²SCAN relaxation of the stack in our DFT code, 10 runs (365 atoms): 422 to 1,528 s each on 16 vCPUs (AMD EPYC, Intel Xeon)."]}